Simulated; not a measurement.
{"material": "amorphous SiO₂/largely crystalline HfO₂ with an oxide layer of 50% Ba and 50% La", "family": "dipole layers between amorphous silica and largely crystalline hafnia", "design": {"dopant": "Ba", "codopant": "La", "share": 50}, "added_cations_1e14_per_cm2": {"Ba": 3.63, "La": 3.63}, "method": "Learned potentials made this structure. NEP89 quenched the two films, and PET-MAD relaxed them, and then, with every mass set to 25 u, melted the middle of the stack at 5000 K, held it at 3200 K for 4.5 ps, cooled it to 1400 K in 9 ps and then to 100 K, and relaxed it. r²SCAN at 500 eV (PAW, Γ point, dipole correction) then relaxed it for up to 12 steps, towards 0.12 eV/Å. Atoms tagged 0 stayed where the potentials put them, and those tagged 2 moved as one body. The undoped stacks' and crystalline oxides' values were calculated beforehand in the DFT code, with the same PAW files. A threshold shift is the vacuum step of a blank, which is the same stack with a layer of HfO₂, less this stack's.", "check_against_measurements": "This method missed its check: for six elements, differences between mean shifts were 0.32 V off, where 0.25 was allowed and predicting no change gives 0.44. That supports a large change's direction, and not its size. The other quantities are unchecked. No measured shift was compared for Ba.", "limits": "There is no silicon channel, gate metal or fixed charge, and the layer was put at the interface by hand. The potentials have no explicit long-range electrostatics. PET-MAD's energies favour large dipoles more than r²SCAN's do, so it probably exaggerates differences between layers. The slab's free faces can set its gap. The melt's height is fixed by an assumed volume for each oxide, which the added thickness mostly repeats.", "note": "This is one small glass. Its step scatters from glass to glass by 0.6 to 1.2 V, depending on the layer, so only the mean of many is a prediction. A state's shares are as the DFT code divides it among the atoms, and another division would give other shares.", "zero_of_the_shifts": "The blank only adds HfO₂ to HfO₂, which should shift nothing, yet its vacuum step lies 0.26 ± 0.05 V from that of the stack with no layer, for an unknown cause. So the zero of these shifts is unsure by about that much, and those from the blank were mostly more negative than the measured ones.", "threshold_shift_of_all_cells_V": {"mean": -1.017, "standard_error": 0.071, "cells": 128, "mean_from_the_stack_with_no_layer": -0.752}, "r2SCAN": {"vacuum_step_hafnia_less_silica_eV": -0.583, "slab_gap_eV": 3.34, "highest_filled_state_shares": {"Si": 0.0, "O": 0.94, "Hf": 0.05, "La": 0.0, "Ba": 0.0}, "lowest_empty_state_shares": {"Si": 0.0, "O": 0.39, "Hf": 0.6, "La": 0.0, "Ba": 0.0}, "threshold_shift_V": -0.577, "largest_force_left_eV_per_angstrom": 0.088, "dopants": {"Ba": {"effective_coordination_number": 5.65, "oxygen_bond_angstrom": 2.721, "share_of_its_oxygens_on_Si": 0.43, "share_of_its_oxygens_on_Hf": 0.52}, "La": {"effective_coordination_number": 5.19, "oxygen_bond_angstrom": 2.41, "share_of_its_oxygens_on_Si": 0.21, "share_of_its_oxygens_on_Hf": 0.74}}, "Si_O_Si_bridges": 45, "oxygens_on_one_Si": 6, "O_O_bonds": 0}, "structure_from_the_learned_potentials": {"cell_angstrom": [10.5, 10.5, 30.0], "elements": "Si Si O O Si O Si O Si Si O O O O O O Si O O Si O O Si O O O O O Si O O O O Si O O Si Si O O Si O Si Si O O Si Si O O O O O O Si O O O O O O O Si O O Si O Si Si O O Si O O O O O O Hf O Hf O O O Hf O O O O O O O Hf O O Hf O O O Hf O Hf Hf Hf Hf O Hf O Hf Hf O Hf O O O O O Hf O O Hf Hf O O Hf Hf O O O O O O O O O Hf Hf O O O Hf O Hf Hf O O O O O La La O O Ba Ba La O Ba O O La Ba", "tags": "010100001110000111011110010011111110011000011100010101100011100111101110222111122111211111221222111121221221211221212112212121111211122211211112111111111111111111", "positions_angstrom": [[4.026, 0.804, 6.234], [8.583, 4.98, 10.312], [7.85, 9.579, 5.388], [7.976, 6.377, 9.752], [6.425, 9.243, 6.145], [7.815, 1.216, 8.601], [9.622, 6.257, 6.063], [5.628, 2.714, 8.881], [5.0, 7.792, 11.047], [2.997, 2.366, 10.95], [1.751, 5.498, 12.007], [0.784, 2.546, 5.543], [5.471, 4.987, 5.594], [0.204, 5.222, 5.362], [9.85, 6.064, 7.682], [5.693, 7.786, 9.572], [7.072, 2.301, 9.574], [1.813, 9.797, 9.513], [6.724, 6.075, 7.655], [6.476, 6.434, 9.17], [10.142, 4.81, 9.909], [3.699, 3.673, 10.332], [2.431, 4.341, 12.958], [9.876, 7.841, 5.716], [8.093, 5.905, 5.553], [4.799, 9.295, 11.586], [2.8, 4.302, 5.482], [1.184, 4.244, 7.555], [7.478, 6.6, 12.586], [6.766, 1.595, 13.761], [1.747, 6.014, 9.277], [2.196, 1.773, 9.662], [6.972, 1.737, 11.084], [4.736, 4.03, 9.161], [5.594, 5.228, 9.792], [3.598, 0.368, 7.767], [8.024, 10.09, 8.511], [2.074, 6.506, 10.793], [6.021, 6.986, 12.0], [4.524, 2.376, 6.078], [1.084, 0.961, 5.846], [5.212, 10.276, 5.761], [9.383, 9.387, 5.957], [8.761, 9.301, 11.512], [8.226, 5.23, 11.894], [3.959, 1.285, 11.703], [1.238, 4.073, 5.944], [2.177, 0.593, 8.556], [4.113, 4.438, 7.735], [4.19, 10.261, 14.025], [6.049, 7.687, 5.747], [3.584, 7.04, 10.934], [2.629, 0.649, 5.365], [8.198, 9.45, 9.994], [7.773, 1.468, 12.517], [6.734, 9.429, 7.748], [9.28, 9.691, 7.563], [1.032, 0.646, 7.434], [7.921, 3.672, 9.654], [2.004, 2.929, 12.117], [1.092, 7.761, 11.037], [10.432, 10.447, 5.264], [4.257, 4.004, 6.177], [8.073, 10.326, 12.548], [7.318, 6.153, 14.099], [1.29, 9.342, 10.975], [10.318, 9.854, 11.457], [0.467, 5.274, 8.575], [3.884, 10.316, 12.462], [8.523, 7.836, 12.185], [2.288, 9.877, 12.162], [6.55, 6.152, 6.06], [5.385, 9.824, 23.924], [7.851, 8.405, 22.581], [2.836, 9.948, 24.037], [4.722, 4.91, 16.101], [1.748, 2.901, 20.326], [10.433, 1.147, 21.903], [3.011, 1.355, 19.684], [10.358, 9.975, 24.08], [9.687, 1.401, 23.727], [7.878, 8.068, 18.479], [10.481, 8.289, 21.948], [10.42, 8.647, 19.265], [9.454, 4.738, 23.594], [2.678, 4.792, 18.721], [4.482, 3.07, 19.587], [9.452, 5.808, 19.108], [7.322, 2.576, 20.521], [0.142, 4.742, 21.954], [2.947, 6.605, 23.965], [7.875, 4.553, 22.41], [6.084, 2.076, 18.732], [0.451, 3.064, 23.874], [8.32, 6.43, 24.055], [6.607, 10.009, 22.354], [10.131, 1.409, 16.134], [5.031, 9.304, 16.683], [5.213, 5.191, 21.821], [0.737, 4.66, 19.422], [5.415, 1.349, 22.118], [1.968, 8.162, 19.383], [4.09, 8.287, 23.475], [1.78, 3.06, 22.348], [9.22, 2.757, 17.351], [2.603, 8.314, 22.061], [1.492, 10.011, 22.431], [9.571, 3.325, 19.729], [4.142, 1.101, 23.728], [9.011, 1.349, 20.131], [2.46, 9.336, 17.857], [9.512, 8.08, 23.632], [0.26, 6.49, 23.936], [7.751, 6.581, 20.796], [2.68, 4.852, 22.12], [2.66, 1.477, 17.73], [5.668, 1.791, 24.736], [4.292, 5.171, 19.869], [10.456, 1.035, 18.806], [8.538, 3.01, 24.436], [6.816, 6.379, 22.537], [7.922, 4.602, 19.98], [7.926, 0.92, 23.006], [7.953, 1.205, 18.296], [4.21, 4.988, 23.629], [8.778, 8.246, 20.279], [2.064, 10.102, 20.376], [4.894, 0.478, 19.388], [1.365, 6.434, 20.367], [3.366, 3.065, 23.798], [5.381, 8.44, 21.729], [3.504, 2.198, 15.122], [7.42, 3.749, 18.206], [5.439, 6.817, 23.911], [2.62, 1.196, 22.206], [1.574, 6.515, 22.366], [3.827, 0.477, 16.122], [7.893, 10.048, 20.56], [5.898, 4.344, 24.416], [3.834, 7.234, 19.434], [9.816, 7.358, 17.538], [1.265, 6.965, 17.684], [0.721, 10.482, 17.218], [6.727, 2.858, 23.496], [5.518, 1.646, 16.834], [4.003, 4.445, 13.083], [9.123, 2.287, 12.713], [8.143, 3.492, 15.847], [1.638, 4.326, 14.364], [6.932, 5.522, 16.65], [5.408, 3.307, 14.439], [1.956, 10.325, 15.583], [6.043, 5.543, 19.123], [7.499, 10.41, 15.762], [2.99, 7.686, 15.868], [5.504, 8.744, 18.952], [9.055, 6.247, 16.185], [0.752, 1.163, 13.721], [0.376, 3.927, 17.515], [9.936, 9.13, 16.553], [2.619, 3.785, 16.596], [9.578, 4.627, 14.111]]}, "structure_after_r2SCAN": {"cell_angstrom": [10.5, 10.5, 30.0], "elements": "Si Si O O Si O Si O Si Si O O O O O O Si O O Si O O Si O O O O O Si O O O O Si O O Si Si O O Si O Si Si O O Si Si O O O O O O Si O O O O O O O Si O O Si O Si Si O O Si O O O O O O Hf O Hf O O O Hf O O O O O O O Hf O O Hf O O O Hf O Hf Hf Hf Hf O Hf O Hf Hf O Hf O O O O O Hf O O Hf Hf O O Hf Hf O O O O O O O O O Hf Hf O O O Hf O Hf Hf O O O O O La La O O Ba Ba La O Ba O O La Ba", "tags": "010100001110000111011110010011111110011000011100010101100011100111101110222111122111211111221222111121221221211221212112212121111211122211211112111111111111111111", "positions_angstrom": [[4.026, 0.804, 6.234], [8.568, 4.998, 10.293], [7.85, 9.579, 5.388], [7.97, 6.406, 9.726], [6.425, 9.243, 6.145], [7.815, 1.216, 8.601], [9.622, 6.257, 6.063], [5.628, 2.714, 8.881], [4.955, 7.88, 10.932], [2.947, 2.416, 10.893], [1.734, 5.526, 11.896], [0.784, 2.546, 5.543], [5.471, 4.987, 5.594], [0.204, 5.222, 5.362], [9.85, 6.064, 7.682], [5.634, 7.795, 9.458], [7.071, 2.31, 9.555], [1.81, 9.787, 9.482], [6.724, 6.075, 7.655], [6.462, 6.444, 9.161], [10.138, 4.83, 9.909], [3.644, 3.706, 10.255], [2.438, 4.401, 12.865], [9.876, 7.841, 5.716], [8.093, 5.905, 5.553], [4.765, 9.386, 11.452], [2.8, 4.302, 5.482], [1.184, 4.244, 7.555], [7.391, 6.645, 12.521], [6.656, 1.643, 13.691], [1.732, 6.08, 9.208], [2.132, 1.793, 9.629], [6.898, 1.728, 11.039], [4.748, 4.037, 9.152], [5.601, 5.23, 9.798], [3.598, 0.368, 7.767], [8.024, 10.09, 8.511], [2.045, 6.564, 10.724], [5.982, 7.09, 11.879], [4.524, 2.376, 6.078], [1.084, 0.961, 5.846], [5.212, 10.276, 5.761], [9.383, 9.387, 5.957], [8.722, 9.346, 11.51], [8.168, 5.284, 11.856], [3.923, 1.332, 11.594], [1.238, 4.073, 5.944], [2.177, 0.593, 8.556], [4.113, 4.438, 7.735], [4.155, 10.305, 13.911], [6.049, 7.687, 5.747], [3.533, 7.144, 10.86], [2.629, 0.649, 5.365], [8.15, 9.453, 9.995], [7.689, 1.541, 12.476], [6.734, 9.429, 7.748], [9.28, 9.691, 7.563], [1.032, 0.646, 7.434], [7.927, 3.68, 9.632], [1.966, 2.984, 12.056], [1.03, 7.783, 11.013], [10.432, 10.447, 5.264], [4.257, 4.004, 6.177], [8.097, 10.415, 12.541], [7.099, 6.154, 13.993], [1.253, 9.36, 10.937], [10.282, 9.888, 11.397], [0.467, 5.274, 8.575], [3.845, 10.38, 12.356], [8.468, 7.888, 12.201], [2.252, 9.92, 12.1], [6.55, 6.152, 6.06], [5.139, 10.076, 23.657], [7.604, 8.657, 22.314], [2.589, 10.199, 23.77], [4.611, 5.151, 15.972], [1.561, 3.166, 20.056], [10.205, 1.408, 21.647], [2.83, 1.585, 19.468], [10.112, 10.227, 23.813], [9.44, 1.653, 23.46], [7.69, 8.301, 18.194], [10.241, 8.54, 21.689], [10.228, 8.871, 19.03], [9.207, 4.99, 23.327], [2.49, 5.062, 18.462], [4.293, 3.324, 19.286], [9.234, 6.028, 18.795], [7.16, 2.807, 20.313], [-0.121, 4.986, 21.688], [2.7, 6.857, 23.698], [7.628, 4.805, 22.143], [5.916, 2.306, 18.526], [0.204, 3.316, 23.607], [8.073, 6.682, 23.788], [6.36, 10.261, 22.087], [9.989, 1.656, 15.922], [4.913, 9.457, 16.505], [4.973, 5.42, 21.566], [0.548, 4.908, 19.104], [5.168, 1.6, 21.851], [1.77, 8.393, 19.152], [3.843, 8.539, 23.208], [1.533, 3.312, 22.081], [9.051, 2.987, 17.136], [2.356, 8.566, 21.794], [1.245, 10.262, 22.164], [9.388, 3.549, 19.419], [3.895, 1.353, 23.461], [8.84, 1.579, 19.881], [2.32, 9.533, 17.636], [9.266, 8.332, 23.365], [0.013, 6.742, 23.669], [7.602, 6.822, 20.57], [2.434, 5.104, 21.853], [2.489, 1.654, 17.504], [5.421, 2.043, 24.469], [4.109, 5.409, 19.614], [10.3, 1.253, 18.585], [8.291, 3.262, 24.169], [6.569, 6.631, 22.27], [7.754, 4.839, 19.758], [7.679, 1.172, 22.739], [7.797, 1.45, 18.059], [3.963, 5.24, 23.362], [8.564, 8.5, 20.012], [1.842, 10.352, 20.123], [4.706, 0.712, 19.184], [1.127, 6.665, 20.105], [3.12, 3.317, 23.532], [5.133, 8.68, 21.471], [3.487, 2.357, 14.888], [7.206, 3.978, 18.002], [5.192, 7.069, 23.645], [2.373, 1.448, 21.94], [1.327, 6.766, 22.1], [3.721, 0.653, 15.884], [7.672, 10.291, 20.295], [5.652, 4.595, 24.149], [3.632, 7.447, 19.204], [9.661, 7.622, 17.289], [1.09, 7.193, 17.453], [0.605, 10.741, 17.003], [6.481, 3.11, 23.229], [5.384, 1.837, 16.645], [4.008, 4.52, 12.925], [8.982, 2.453, 12.616], [7.945, 3.733, 15.654], [1.625, 4.476, 14.254], [6.8, 5.834, 16.523], [5.478, 3.515, 14.376], [1.841, 10.546, 15.363], [5.88, 5.819, 18.942], [7.392, 10.52, 15.685], [2.9, 7.835, 15.699], [5.3, 8.956, 18.737], [8.92, 6.545, 15.901], [0.568, 1.257, 13.531], [0.21, 4.168, 17.208], [9.819, 9.391, 16.323], [2.565, 3.927, 16.424], [9.564, 4.807, 14.076]]}, "run_times": ["melt and quench of 2 cells with the learned potential PET-MAD, 64 runs (162 atoms): 1,986 to 5,332 s each on 4 vCPUs (AMD EPYC, Intel Xeon).", "r²SCAN relaxation, 128 runs (162 atoms): 138 to 1,000 s each on 16 vCPUs (AMD EPYC, Intel Xeon).", "HSE06 single point, 4 runs (162 atoms): 457 to 751 s each on 16 vCPUs (AMD EPYC)."]}